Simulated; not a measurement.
{"formula": "KNa2BO3", "space_group": "Pmmn", "property": "point defect", "of": {"defect": "Si on B's site"}, "method": {"name": "HSE06 supercell at one k-point, with the atoms held where r²SCAN left them after a search in PBEsol, and corrected for its size", "program": "VASP 6.6.1, with our DFT code for the band gap and the permittivities, and pydefect 0.10.1 for the correction", "known_error": "Twenty donors' levels were 0.13 eV from measured ones on average, but the eight deeper than 0.1 eV were 0.3 off and the worst 1.2."}, "notes": ["Charges from +1 to −1 were calculated, in a supercell of 56 atoms whose images lie 9.9 Å apart. There, at one mean-value k-point, away from Γ, VASP relaxed nine defect structures with PBEsol, and then, with r²SCAN, the best at each charge that the defect held. A relaxation stops, often at its first step in the second functional, once it is predicted to gain under 4 meV more in the first or 8 meV in the second, and that gain is counted. One that runs out of steps may have up to 50 meV left. The size correction (after Kumagai and Oba) uses a static permittivity of 6.1 to 6.6 by axis.", "Only the nearest neighbours are listed, so longer bonds may be left out.", "The remaining notes are on the crystal's structure and ground state.", "The gap in r²SCAN is typically 20 to 30% too narrow, by our tests."], "caution": "Some of these results are doubtful; see the notes after them.", "values": {"host_band_gap_eV": 4.68, "stable_charges": [1, 0, -1], "transition_levels": [{"charges": "+1/0", "above_valence_band_eV": 2.44, "below_conduction_band_eV": 2.24}, {"charges": "0/-1", "above_valence_band_eV": 3.93, "below_conduction_band_eV": 0.75}]}, "structure": {"origin_choice": 2, "cell": {"a": 5.581, "b": 5.983, "c": 5.55}, "sites": [["K", "2a", 0.25, 0.25, 0.0779], ["Na", "4e", 0.25, 0.5208, 0.6255], ["B", "2b", 0.25, 0.75, 0.2041], ["O", "2b", 0.25, 0.75, 0.9558], ["O", "4f", 0.5371, 0.25, 0.6648]], "relaxed_in": "r²SCAN", "starting_structure": "a measured one from the Crystallography Open Database"}, "ground_state": {"method": "r²SCAN", "program": "our DFT code", "energy_above_hull_meV_per_atom": 0, "magnetic_order": "none"}, "notes_on_the_results": {"notes": ["VASP then ran HSE06 on three of the defect's structures and on the perfect cell, with the atoms held. Those are the states that were stable in r²SCAN or might become so, and the hybrid hasn't tested any other charge. The valence-band top is the perfect cell's highest level, moved by r²SCAN's step from its k-point to the true top, and the gap of 4.7 eV is HSE06's by our DFT code.", "As the Fermi level rises through the gap, the defect's charge goes from +1 to 0, then −1. (+1/0) lies 2.44 eV above the valence-band top and 2.24 eV below the conduction-band bottom. (0/−1) lies 3.93 eV above the valence-band top and 0.75 eV below the conduction-band bottom.", "Counting from the valence-band top, the study from r²SCAN's energies, in the same gap, has (+1/0) at 2.34 eV; (0/−1) at 3.94 eV.", "At a charge of +1, it has 3 O at 1.56 Å, where B had 3 O at 1.39 Å. At a charge of 0, with one unpaired electron and 91% of the atoms' spin on one Si, one K and three O, it has 3 O at 1.62 Å, where B had 3 O at 1.39 Å, and lies 0.3 Å off the site. At a charge of −1, it has 3 O at 1.66 to 1.69 Å, where B had 3 O at 1.39 Å, and lies 0.4 Å off the site.", "HSE06 often makes so wide a gap too narrow, by a few tenths of an eV or, in the widest, by over 2 eV, so levels may lie further from one edge or both than is given, and one just inside the true gap may be missed."]}, "run_times": {"this_property": ["Our DFT code, r²SCAN single point (14 atoms, 54 k-points): 7 s on 4 vCPUs (AMD EPYC).", "Our DFT code, HSE06 single point (14 atoms, 36 k-points): 19 s on 16 vCPUs (AMD EPYC).", "Our DFT code, r²SCAN single point with band energies (14 atoms, 108 k-points, bands at 4 k-points): 9 s on 4 vCPUs (AMD EPYC).", "Our DFT code, r²SCAN DFPT Γ-point phonons, permittivity and Born charges with their ground state (14 atoms, 54 k-points, further k-points of its own for the field's response): 24 s on 16 vCPUs (AMD EPYC).", "pydefect, finite-size charge corrections, 10 runs: 2 to 3 s each on 4 vCPUs (AMD EPYC), summing to 21 s.", "Its runs, timed or not, include those on the perfect crystal, and the semilocal search for the defect's structures."]}}